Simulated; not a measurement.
{"formula": "BaSO4", "space_group": "Pnma", "property": "relaxed structure and ground state", "method": {"name": "rev-vdW-DF2", "program": "VASP 6.6.1", "in_general": "The crystal is relaxed with density functional theory in VASP, a plane-wave PAW code, using rev-vdW-DF2, a nonlocal van der Waals functional, with spin. DFT starts from a learned potential's guess (PET-MAD or PET-OMat) where that lies near the starting structure, and from the starting structure too where the guess goes far. A few collinear magnetic orders are tried wherever a moment survives, and the relaxation keeps the starting symmetry unless such an order lowers it. All this is at 0 K, for perfectly ordered crystals, without zero-point energy, spin–orbit coupling or a Hubbard U. VASP gives the energies, forces and stresses, and our own optimiser moves the atoms and the cell, with the stress corrected for the finite cutoff."}, "values": {"volume_Å3_per_atom": 14.45, "density_g_per_cm3": 4.47, "formation_energy_eV_per_atom": -2.366, "band_gap_eV": 6.15, "least_direct_gap_eV": 6.2, "magnetic_order": "none"}, "structure": {"cell": {"a": 8.884, "b": 5.448, "c": 7.164}, "sites": [["Ba", "4c", 0.1841, 0.25, 0.158], ["S", "4c", 0.0643, 0.25, 0.6902], ["O", "4c", 0.1888, 0.25, 0.5502], ["O", "4c", 0.4134, 0.25, 0.8971], ["O", "8d", 0.0809, 0.027, 0.8127]], "relaxed_in": "rev-vdW-DF2", "starting_structure": "a measured one from the Crystallography Open Database", "before_relaxation": {"space_group": "Pnma", "cell": {"a": 8.881, "b": 5.454, "c": 7.157}, "sites": [["Ba", "4c", 0.1845, 0.25, 0.1584], ["S", "4c", 0.0625, 0.25, 0.691], ["O", "4c", 0.1824, 0.25, 0.5501], ["O", "4c", 0.412, 0.25, 0.8927], ["O", "8d", 0.0806, 0.0301, 0.8111]]}}, "measured": ["Measured at 293 K: a = 8.881 Å, b = 5.454 Å and c = 7.157 Å (Paulsen et al., Zeitschrift für Kristallographie - New Crystal Structures, 2023; COD 8107510). The relaxed volume is the same. In the measured cell, the relaxed fractional coordinates put every atom within 0.06 Å of its measured place."], "notes_on_the_results": {"notes": ["Relaxed BaSO₄: space group Pnma, 24 atoms in the primitive cell, 14.45 Å³ per atom, 4.47 g/cm³", "Neighbours: Ba has 12 O at 2.76 to 3.33 Å [1 more O at 3.99 Å]. S has 4 O (1 at 1.48, 1 at 1.49 and 2 at 1.51 Å). O1 has 1 S at 1.49 Å and 3 Ba (1 at 2.81 and 2 at 3.05 Å). O2 has 1 S at 1.48 Å and 3 Ba (1 at 2.76 and 2 at 3.33 Å). O3 has 1 S at 1.51 Å and 3 Ba (2 at 2.80 and 1 at 2.90 Å). The shortest Ba–S distance is 3.52 Å.", "Formation energy: −2.366 eV per atom, from bcc Ba (space group Im-3m), orthorhombic S₈ (space group Fddd) and O₂ molecules.", "Magnetism: no moments survive from a start with parallel spins.", "Band gap (rev-vdW-DF2): 6.15 eV, indirect, from a point near k = (0, 0, 0.33) to Γ. At their nearest, the two edges' k-points lie 0.29 Å⁻¹ apart. The least direct gap is 6.20 eV, at Γ. Here k is in the reciprocal axes of the conventional cell."]}, "run_times": {"this_calculation": ["The learned potential PET-MAD, first guess at the structure, which DFT may not use (24 atoms): 11 s on 4 vCPUs (Intel Xeon).", "VASP, rev-vdW-DF2 single point, 2 runs (24 atoms): 2.5 min (72 k-points) and 3.5 min (18 k-points, spin-polarised, light settings) on 32 vCPUs (AMD EPYC).", "The learned potential PET-OMat, finite-difference Hessian to precondition DFT's relaxation (24 atoms): 14 s on 4 vCPUs (Intel Xeon).", "VASP, rev-vdW-DF2 relaxation (24 atoms, 18 k-points, 3 steps): 3.5 min on 32 vCPUs (AMD EPYC).", "VASP, rev-vdW-DF2 single point with band energies (24 atoms, 36 k-points, bands at 81 k-points): 5.0 min on 32 vCPUs (AMD EPYC).", "Together these used 7.8 vCPU-hours."]}}